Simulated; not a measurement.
{"formula": "MnNi2Pt9", "space_group": "P4/mmm", "property": "magnetic ground state among collinear orders", "method": {"name": "r²SCAN", "program": "dft", "known_error": "On metals of V to Ni other than oxides and halides in our tests, it told rightly whether a magnet has a net moment or is an antiferromagnet in 82 of 96, made strong magnets' net moments 14% too large on average, and gave moments to 13 of 22 that have no magnetic order. Its competing phases and elements may have used any of our builds. Put on one zero, their energies agreed within 0.13 meV per atom in nine of ten, but about one magnetic run in fifty ended in another state."}, "notes": ["The moments are spins alone, and a site's is that within a sphere whose radius is about 0.4 of its atom's shortest bond.", "A label such as Pt1 counts that element's sites, in the structure's order.", "The values with spin–orbit coupling rest on a further run, with no atom moved and the spins started along c. All the others leave it out.", "Moments that are too large can reverse the polarisation's sign, as they do in iron.", "In our tests r²SCAN made most magnetic metals' net moments too large, a few by over half. A weak moment can be several times too large, and even a large one may not be real."], "caution": "Some of these results are doubtful; see the notes after them.", "values": {"magnetic_order": "ferromagnetic", "kind_of_order_is_decided_in_this_method": true, "net_moment_μB_per_formula_unit": 8.16, "magnetisation_T": 0.55, "site_moments_μB": {"Mn": 4.05, "Ni": 1.02, "Pt1": 0.27, "Pt2": 0.27, "Pt3": 0.25, "Pt4": 0.24}, "with_spin_orbit": {"sizes_of_spin_moments_μB": {"Mn": 4.03, "Ni": 0.95, "Pt": 0.19}, "net_spin_moment_μB_per_formula_unit": 7.5}, "without_it_on_the_same_k_points": {"sizes_of_spin_moments_μB": {"Mn": 4.06, "Ni": 1.0, "Pt": 0.19}, "net_spin_moment_μB_per_formula_unit": 7.63}, "list_of_orders": [{"order": "parallel spins", "energy_meV_per_magnetic_atom": 0}, {"order": "spins opposed in half of the Mn–Mn pairs at 3.87 Å and none at 11.65 Å", "energy_meV_per_magnetic_atom": 22}, {"order": "spins opposed in all of the Mn–Mn pairs at 3.87 Å and all at 11.65 Å", "energy_meV_per_magnetic_atom": 25}, {"order": "spins opposed in half of the Mn–Mn pairs at 3.87 Å and all at 11.65 Å", "energy_meV_per_magnetic_atom": 31}]}, "structure": {"cell": {"a": 3.868, "c": 11.635}, "sites": [["Mn", "1a", 0, 0, 0], ["Ni", "2g", 0, 0, 0.3387], ["Pt", "1c", 0.5, 0.5, 0], ["Pt", "2e", 0, 0.5, 0.5], ["Pt", "2h", 0.5, 0.5, 0.3345], ["Pt", "4i", 0, 0.5, 0.1698]], "relaxed_in": "r²SCAN", "starting_structure": "a calculated one from the Alexandria database"}, "ground_state": {"method": "r²SCAN", "program": "dft", "energy_above_hull_meV_per_atom": 13}, "notes_on_the_results": {"notes": ["By their coarse meshes of k-points, the list's energies can be several meV off.", "The polarisation is averaged over about 0.1 eV, and is negative since it favours the minority spin.", "This is the lowest state found from eight collinear starts. The list's distances and energies, per Mn or Ni atom, are from rougher runs with fewer k-points, on the structure relaxed from parallel spins. With the two compared states relaxed and with the full k-points, the best other state lies 21 meV per Mn or Ni atom higher. The list leaves out further states, from +32 up."]}}